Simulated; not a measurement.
{"formula": "LaOs4Sb12", "space_group": "Im-3", "property": "relaxed structure and ground state", "method": {"name": "PBE", "program": "dft", "in_general": "The crystal is relaxed with density functional theory in a plane-wave PAW code, using PBE, a GGA functional, with spin. DFT starts from a learned potential's guess (PET-MAD or PET-OMat) where that lies near the starting structure, and from the starting structure too where the guess goes far. A few collinear magnetic orders are tried wherever a moment survives, and the relaxation keeps the starting symmetry unless such an order lowers it. All this is at 0 K, for perfectly ordered crystals, without zero-point energy, spin–orbit coupling, a Hubbard U or long-range dispersion forces."}, "structure": {"cell": {"a": 9.427}, "sites": [["La", "2a", 0, 0, 0], ["Os", "8c", 0.25, 0.25, 0.25], ["Sb", "24g", 0, 0.1573, 0.3397]], "relaxed_in": "PBE", "starting_structure": "a calculated one from the Materials Project", "before_relaxation": {"space_group": "Im-3", "cell": {"a": 9.366}, "sites": [["La", "2a", 0, 0, 0], ["Os", "8c", 0.25, 0.25, 0.25], ["Sb", "24g", 0, 0.1574, 0.3404]]}}, "values": {"volume_Å3_per_atom": 24.64, "density_g_per_cm3": 9.36, "formation_energy_eV_per_atom": -0.177, "band_gap_eV": 0.0, "magnetic_order": "none"}, "notes_on_the_results": {"notes": ["Relaxed LaOs₄Sb₁₂: space group Im-3, 17 atoms in the primitive cell, 24.64 Å³ per atom, 9.36 g/cm³", "Neighbours: La has 12 Sb at 3.53 Å [distorted icosahedron]. Os has 6 Sb at 2.65 Å [octahedron, angles 85 to 95°]. Sb has 2 Os at 2.65 Å (125° apart), 2 Sb at 2.97 and 3.02 Å and 1 La at 3.53 Å.", "Formation energy: −0.177 eV per atom, from double hcp La (space group P6_3/mmc), hcp Os (space group P6_3/mmc) and rhombohedral Sb (space group R-3m).", "Magnetism: no moments survive from a start with parallel spins.", "Band gap (PBE): none, so it is a metal. Its Fermi level lies about 0.5 eV below a gap of about 0.6 eV, with 1 hole between them for every 17 atoms. The density of states at the Fermi level, averaged over about 0.1 eV, is 0.63 per eV per atom."]}, "run_times": {"this_calculation": ["PBE single point, 4 runs (17 atoms): from 6 s (5×5×5 k-mesh, light settings) to 15 s (6×6×6 k-mesh) on 4 vCPUs (AMD EPYC), summing to 41 s.", "PBE relaxation (17 atoms, 5×5×5 k-mesh, 4 steps): 9 s on 16 vCPUs (AMD EPYC).", "PBE single point with band energies (17 atoms, 5×5×5 k-mesh, bands at 35 k-points): 15 s on 4 vCPUs (AMD EPYC).", "Together these used 6.1 vCPU-minutes."]}}